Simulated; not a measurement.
{"formula": "MgZnSe2", "space_group": "Cm", "property": "point defect", "of": {"defect": "Li on Zn's site", "site": ["Zn", "2a", 0.7483, 0, 0.2495]}, "method": {"name": "HSE06 supercell at one k-point, with the atoms held where r²SCAN+rVV10 left them after a search in PBEsol, and corrected for its size", "program": "VASP 6.6.1, with our DFT code for the band gap and the permittivities, and pydefect 0.10.1 for the correction", "known_error": "Only two deep acceptors' levels were checked, which were 0.06 and 0.13 eV deeper than measured; it binds localised holes less deeply than our study in r²SCAN, by up to 2 eV in the widest gaps."}, "notes": ["Only the nearest neighbours are listed, so longer bonds may be left out.", "The remaining notes are on the crystal's structure and ground state.", "The gap in r²SCAN+rVV10 is typically 20 to 30% too narrow, by our tests."], "caution": "Some of these results are doubtful; see the notes after them.", "structure": {"cell": {"a": 13.558, "b": 4.078, "c": 7.106, "beta": 99.82}, "sites": [["Mg", "2a", 0, 0, 0], ["Mg", "2a", 0.2461, 0, 0.7402], ["Zn", "2a", 0.4944, 0, 0.492], ["Zn", "2a", 0.7483, 0, 0.2495], ["Se", "2a", 0.1913, 0, 0.0683], ["Se", "2a", 0.4371, 0, 0.8005], ["Se", "2a", 0.6781, 0, 0.5452], ["Se", "2a", 0.932, 0, 0.3161]], "relaxed_in": "r²SCAN+rVV10", "starting_structure": "a calculated one from the Alexandria database"}, "values": {"host_band_gap_eV": 3.0, "stable_charges": [0, -1], "further_charges_may_be_stable": true, "transition_levels": [{"charges": "0/-1", "above_valence_band_eV": null, "below_conduction_band_eV": null}]}, "ground_state": {"method": "r²SCAN+rVV10", "program": "our DFT code", "energy_above_hull_meV_per_atom": 26, "magnetic_order": "none"}, "notes_on_the_results": {"notes": ["Charges from +1 to −1 were calculated, in a supercell of 48 atoms whose images lie 10.8 Å apart. There, at one mean-value k-point, away from Γ, VASP relaxed nine defect structures with PBEsol, and then, with r²SCAN+rVV10, the best at each charge that the defect held. A relaxation stops, often at its first step in the second functional, once it is predicted to gain under 4 meV more in the first or 8 meV in the second, and that gain is counted. One that runs out of steps may have up to 50 meV left. The size correction (after Kumagai and Oba) uses a static permittivity of 7.8 to 8.1 by axis. Of two sites it is on the one that is lowest at a charge of −1, by 0.00 eV in PBEsol. Its other charges were started only there, and on another site its levels may differ.", "VASP then ran HSE06 on two of the defect's structures and on the perfect cell, with the atoms held. Those are the states that were stable in r²SCAN or might become so, and the hybrid hasn't tested any other charge. The valence-band top is the perfect cell's highest level, moved by r²SCAN's step from its k-point to the true top, and the gap of 3.0 eV is HSE06's by our DFT code.", "As the Fermi level rises through the gap, the defect's charge goes from 0 to −1. (0/−1) isn't settled: at a charge of 0, the study in r²SCAN, with self-interaction taken out, traps its hole, and the hybrid binds it less than that study does, and by under 0.6 eV if at all, on a structure from that study. It isn't known whether the defect can turn positive.", "Counting from the valence-band top, the study from r²SCAN+rVV10's energies, in the same gap, has (0/−1) at 0.66 eV. That study's energy at a charge of 0 isn't plain r²SCAN's, whose self-interaction tends to spread a carrier. The trapped hole's energy is taken from its orbital, as calculated in the same structure without that carrier.", "At a charge of −1, it has 4 Se at 2.49 Å, where Zn had 4 Se at 2.46 Å.", "With self-interaction taken out, the study in r²SCAN traps a hole 0.66 eV from the valence-band top, at a charge of 0. Methods can differ by half an eV or more on such a carrier, even on one structure.", "These further numbers aren't settled. A state at a charge of 0 isn't counted, since a carrier is bound less than in r²SCAN with its self-interaction taken out. If it is counted, then by HSE06's own states, at 0 and −1, (0/−1) lies 0.29 eV above the valence-band top. The energy of so spread a hole depends on the cell. At its one k-point, the perfect crystal's highest filled level lies 0.08 eV below the valence-band top, and the hole gains up to 0.11 eV by exchange with itself.", "No starting structure put a second hole into the first one's distortion, so a state with two may lie lower than any here, which would deepen its level or add one.", "HSE06 often makes so wide a gap too narrow, by a few tenths of an eV or, in the widest, by over 2 eV, so levels may lie further from one edge or both than is given, and one just inside the true gap may be missed.", "Another form of this crystal is 2 meV per atom lower, so this one may be unstable to a distortion that this supercell can't hold."]}, "run_times": {"this_property": ["Our DFT code, r²SCAN single point, 2 runs (8 atoms): 10 s (60 k-points) and 20 s (225 k-points) on 4 vCPUs (AMD EPYC).", "Our DFT code, r²SCAN single point with band energies, 3 runs (8 atoms): from 9 s (60 k-points, bands at 5 k-points) to 26 s (96 k-points, bands at 4 k-points) on 4 vCPUs, summing to 60 s.", "Our DFT code, HSE06 single point (8 atoms, 64 k-points): 33 s on 16 vCPUs (AMD EPYC).", "Our DFT code, r²SCAN DFPT Γ-point phonons, permittivity and Born charges with their ground state (8 atoms, 80 k-points, further k-points of its own for the field's response): 43 s on 16 vCPUs (AMD EPYC).", "pydefect, finite-size charge corrections, 15 runs: 2 to 3 s each on 4 vCPUs, summing to 36 s.", "Its runs, timed or not, include those on the perfect crystal, and the semilocal search for the defect's structures."]}}